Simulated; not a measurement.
{"formula": "AgSbTeSe", "space_group": "Cm", "property": "Mössbauer parameters", "of": {"nucleus": "121Sb"}, "method": {"name": "r²SCAN+rVV10", "program": "dft", "known_error": "These runs use's own PAW data, which differ from the ground state's."}, "notes": ["The parameters are for atoms at rest. Velocities are for the γ ray of 37.13 keV. The coupling is eQVzz, for the ground level's tabulated quadrupole moment Q of −543 mb (Stone, IAEA, INDC(NDS)-0833, 2021).", "Spin–orbit coupling is left out, which can move the gradients at and beside Sb and Te. In our tests it moved some heavy elements' by next to nothing, and Bi's in Bi₂Se₃ by over half.", "The remaining notes are on the crystal's structure and ground state.", "r²SCAN+rVV10 puts Cu's and Ag's filled d levels too high, so such a compound's gap is typically 0.6 to 1.1 eV too narrow, and can close."], "caution": "The crystal's structure or ground state is in some doubt; see the notes after the results.", "structure": {"cell": {"a": 6.103, "b": 6.004, "c": 5.957, "beta": 90.73}, "sites": [["Ag", "2a", 0, 0, 0], ["Sb", "2a", 0.4381, 0, 0.4633], ["Te", "2a", 0.909, 0, 0.5341], ["Se", "2a", 0.4416, 0, 0.0413]], "relaxed_in": "r²SCAN+rVV10", "starting_structure": "a calculated one from the Alexandria database"}, "values": {"sites": {"Sb": {"isomer_shift_mm_per_s": -4.2, "quadrupole_coupling_mm_per_s": 6.1, "Vzz_1e21_V_per_m2": -13.9, "asymmetry": 0.05, "Vzz_axis": "at 17° to its shortest bond (to Se)"}}}, "ground_state": {"method": "r²SCAN+rVV10", "program": "dft", "energy_above_hull_meV_per_atom": 80, "magnetic_order": "none"}, "notes_on_the_results": {"notes": ["By Löwdin's projections in the DFT code, Sb's valence shell holds 1.82 s and 2.79 p electrons, of which the p orbital along the axis of Vzz holds 0.94 electrons, and the two across it 0.93 each on average. These counts move charge from anions to cations, so they compare only between sites with like neighbours, and to about 0.03 electron. In our tests an imbalance of under 0.2 electron followed the gradient poorly. In a few test crystals an s electron was worth about −19 mm/s of shift, and a p electron +1.", "The isomer shift is against InSb, from the density at the nucleus by a straight line that is fitted to the measured shifts of 16 sites. How well it ranks similar crystals hasn't been tested.", "The remaining notes are on the crystal's structure and ground state.", "Another structure of this formula, one from the Materials Project in space group P4/mmm, lies 5 meV per atom below the crystal."]}, "run_times": {"this_property": ["r²SCAN+rVV10 single point with electric field gradients (4 atoms, 9,408 k-points): 2.2 min on 16 vCPUs (Intel Xeon).", "r²SCAN+rVV10 single point with electric field gradients on a coarser k-mesh as a check (4 atoms, 3,600 k-points): 3.4 min on 4 vCPUs (Intel Xeon).", "r²SCAN+rVV10 single point (4 atoms, 405 k-points): 30 s on 4 vCPUs (AMD EPYC).", "Together these used 51 vCPU-minutes."]}}